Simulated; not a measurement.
{"conductor": "OsAl (CsCl type)", "space_group": "Pm-3m (221)", "shape": "a free-standing (100) film with both faces ending in Al", "atoms_in_the_bare_cut's_repeat": "Al2Os", "nominal_thickness_nm_at_r²SCAN's_lattice": 0.45, "series": ["The (100) films of OsAl (CsCl type) with both faces ending in Al"], "about": "The ballistic conductance counts the channels that are open along the current, with the atoms at rest. It's the most that this perfect periodic structure could pass, with ideal contacts, and isn't a resistivity: a real line conducts far less once it's longer than a mean free path, and roughness can scatter its surface's states most.", "method": "Plane-wave PAW DFT in VASP, in r²SCAN, PBEsol and RPBE, at 450 eV, with the datasets Al and Os, about 15 Å of vacuum and no dipole correction. The structure is r²SCAN's, and in PBEsol and RPBE it's scaled evenly to that method's own bulk volume, without being relaxed again. The self-consistent run, which gives the work function, has a Gaussian smearing of 0.06 eV, and k-points that span 60 Å or more. In its fixed potential we took the bands and their slopes at 342 k-points in r²SCAN, on a mesh that is 2 times as fine near the Fermi level. Our own script then continued each level linearly across its cell of that mesh, found the chemical potential at 300 K, and averaged the number of open channels over the electrons' energies. The bulk's values are calculated likewise, along the same direction. The nominal thickness is that of a layer that holds the conductor's atoms at the bulk's mean volume for an atom. The excess energy is at 0 K, over as much of the bulk crystal as its atoms make, with the rest as Al metal. That is a lower bound, as the conductor may form a richer compound before it can stand beside that element. 1 fΩ m² is 10⁻¹⁵ Ω m², and one quantum is 77.5 µS.", "structure_found_by": "It's a flat cut through the crystal. It keeps r²SCAN's bulk lattice along its plane, in the shortest repeat. PBEsol relaxed all its atoms, both as cut and from a shaken start with no symmetry. The shaken one ended no lower, to within 4 meV, so r²SCAN then relaxed the other. Longer repeats and other packings weren't searched, so it needn't be the lowest form, and a real film might reconstruct or break up. r²SCAN's relaxation has 0.1 eV of smearing, and k-points that span 40 Å or more. With those it also tried a start with parallel moments. The cell is 0.059 eV lower with moments, so it was relaxed again with them, and the other methods start from those. Each method's final run also started from larger moments, whose state is taken, with no further relaxation, if it's over 3 meV lower. Another magnetic order may be lower still.", "tests": "Our sums gave free electrons' exact conductance within 1% in one, two and three dimensions, but they can miscount at a node or a small gap, usually upwards, unless the mesh there is very fine. Several metals' bulk conductances are within about 1% of those that a second code, our DFT code, gave by another method, and CoSi's and CuAl2's within 3%. A finer mesh moved most tested bulks' by at most about 1%. In seven films, of Cu, Ru, Mo, NiAl, MoP, CoSi and NbAs, a cutoff of 600 eV, 5 Å more vacuum, denser k-points or a finer mesh for the bands moved r²SCAN's conductance by at most 1.1%, its excess energy by 0.4% and its work function by 0.03 eV (0.7%). ", "lab_check": "The conductance hasn't been checked against measurements. The work functions missed our check, on 24 clean faces of ten elements, in films of 1.5 nm or more, against Derry, Kern and Worth's recommended values (as arXiv:1902.07811 quotes them). On average r²SCAN's were 0.28 eV (5.9%) off, PBEsol's 0.20 eV (4.2%) and RPBE's 0.41 eV (8.7%), mostly too low, where our mark was 5%. Their changes between faces were 38 to 43% off, against a mark of 35%, though about 89% had the right sign.", "doubts": ["Some of these results are doubtful; see the notes after them."], "results": {"r²SCAN": {"ballistic_conductance_along": {"[010]": {"in_quanta_of_2e2_over_h_per_nm_of_width": 3.68, "per_area_of_the_cross_section_per_fOhm_m2": 0.635, "the_bulk's_per_fOhm_m2": 1.26, "over_the_bulk's": 0.505, "quanta_with_the_chemical_potential_shifted_by_eV": {"-0.2": 3.99, "-0.1": 3.88, "+0.1": 3.54, "+0.2": 3.48}, "percent_in_the_up_spin": 70, "conductivity_over_the_bulk's_if_all_states_had_one_lifetime": 0.326}, "[011]": {"in_quanta_of_2e2_over_h_per_nm_of_width": 3.16, "per_area_of_the_cross_section_per_fOhm_m2": 0.545, "the_bulk's_per_fOhm_m2": 1.36, "over_the_bulk's": 0.401, "quanta_with_the_chemical_potential_shifted_by_eV": {"-0.2": 3.44, "-0.1": 3.39, "+0.1": 2.97, "+0.2": 2.88}, "percent_in_the_up_spin": 72, "conductivity_over_the_bulk's_if_all_states_had_one_lifetime": 0.326}}, "density_of_states_at_the_chemical_potential_per_eV_and_atom_of_the_conductor": 0.398, "the_bulk's_density_of_states": 0.623, "work_function_eV": 3.81, "excess_energy_eV_per_atom": 0.418, "excess_energy_per_nominal_surface_J_m2": 1.12, "moments_in_the_atoms'_spheres_muB": {"least": 0.04, "most": 0.17, "sum": 0.25}}, "PBEsol": {"lengths_scaled_by": 0.9991, "ballistic_conductance_along": {"[010]": {"in_quanta_of_2e2_over_h_per_nm_of_width": 3.72, "per_area_of_the_cross_section_per_fOhm_m2": 0.641, "the_bulk's_per_fOhm_m2": 1.27, "over_the_bulk's": 0.507, "quanta_with_the_chemical_potential_shifted_by_eV": {"-0.2": 3.9, "-0.1": 4.0, "+0.1": 3.66, "+0.2": 4.43}, "percent_in_the_up_spin": 70, "conductivity_over_the_bulk's_if_all_states_had_one_lifetime": 0.308}, "[011]": {"in_quanta_of_2e2_over_h_per_nm_of_width": 3.23, "per_area_of_the_cross_section_per_fOhm_m2": 0.557, "the_bulk's_per_fOhm_m2": 1.37, "over_the_bulk's": 0.407, "quanta_with_the_chemical_potential_shifted_by_eV": {"-0.2": 3.28, "-0.1": 3.45, "+0.1": 3.13, "+0.2": 3.77}, "percent_in_the_up_spin": 72, "conductivity_over_the_bulk's_if_all_states_had_one_lifetime": 0.308}}, "density_of_states_at_the_chemical_potential_per_eV_and_atom_of_the_conductor": 0.47, "the_bulk's_density_of_states": 0.643, "work_function_eV": 3.72, "excess_energy_eV_per_atom": 0.471, "excess_energy_per_nominal_surface_J_m2": 1.26, "moments_in_the_atoms'_spheres_muB": {"least": 0.03, "most": 0.14, "sum": 0.2}}, "RPBE": {"lengths_scaled_by": 1.0117, "ballistic_conductance_along": {"[010]": {"in_quanta_of_2e2_over_h_per_nm_of_width": 3.71, "per_area_of_the_cross_section_per_fOhm_m2": 0.632, "the_bulk's_per_fOhm_m2": 1.23, "over_the_bulk's": 0.512, "quanta_with_the_chemical_potential_shifted_by_eV": {"-0.2": 3.96, "-0.1": 4.06, "+0.1": 3.52, "+0.2": 3.66}, "percent_in_the_up_spin": 70, "conductivity_over_the_bulk's_if_all_states_had_one_lifetime": 0.317}, "[011]": {"in_quanta_of_2e2_over_h_per_nm_of_width": 3.23, "per_area_of_the_cross_section_per_fOhm_m2": 0.55, "the_bulk's_per_fOhm_m2": 1.33, "over_the_bulk's": 0.413, "quanta_with_the_chemical_potential_shifted_by_eV": {"-0.2": 3.36, "-0.1": 3.51, "+0.1": 3.01, "+0.2": 3.1}, "percent_in_the_up_spin": 72, "conductivity_over_the_bulk's_if_all_states_had_one_lifetime": 0.317}}, "density_of_states_at_the_chemical_potential_per_eV_and_atom_of_the_conductor": 0.492, "the_bulk's_density_of_states": 0.683, "work_function_eV": 3.63, "excess_energy_eV_per_atom": 0.391, "excess_energy_per_nominal_surface_J_m2": 1.02, "moments_in_the_atoms'_spheres_muB": {"least": 0.03, "most": 0.16, "sum": 0.22}}, "PBEsol+SOC": {"no_result": "It's magnetic in PBEsol, and we added spin–orbit coupling only where there are no moments."}}, "agreement_on_the_conductance_per_area": {"[010]": {"range_across_methods_as_percent_of_their_mean": 2, "it_is": "below the bulk's in every method"}, "[011]": {"range_across_methods_as_percent_of_their_mean": 2, "it_is": "below the bulk's in every method"}}, "inside_the_film": {"about": "In r²SCAN. The shares of the conductance along [010] weigh each state by its projections on the atoms' spheres, which favour d orbitals.", "layers": 3, "spacings_of_the_top_layers_in_the_bulk_and_here_A": [[1.499, 1.388], [1.499, 1.388]], "percent_of_the_conductance_by_layer_from_the_top": [["Al", 12.7], ["Os", 74.6], ["Al", 12.7]]}, "structure_in_r²SCAN": {"repeat_A": [[2.9976, 0.0, 0.0], [0.0, 2.9976, 0.0]], "currents'_directions": {"[010]": [1.0, 0.0, 0.0], "[011]": [0.707, 0.707, 0.0]}, "atoms_A": [["Al", 0.0, 0.0, 7.612], ["Os", 1.499, 1.499, 9.0], ["Al", 0.0, 0.0, 10.388]], "their_moments_muB": [0.04, 0.18, 0.04]}, "notes_on_the_results": {"doubts": ["The density hadn't fully settled in the relaxation's last step, so the structure and the moments that are listed with it are less sure.", "It has moments in r²SCAN, unlike the bulk in these runs. r²SCAN tends to overestimate a metal's moments, so they may be too large or spurious."]}, "run_times": ["r²SCAN relaxation of a bulk crystal, in VASP, 3 runs (1 to 2 atoms): 12 to 28 s each on 16 vCPUs (AMD EPYC).", "r²SCAN bands of a bulk crystal, in VASP (2 atoms): 427 s on 16 vCPUs (AMD EPYC).", "PBEsol relaxation of a bulk crystal, in VASP, 4 runs (1 to 2 atoms): 6 to 10 s each on 16 vCPUs (AMD EPYC, Intel Xeon).", "PBEsol bands of a bulk crystal, in VASP (2 atoms): 176 s on 16 vCPUs (AMD EPYC).", "RPBE relaxation of a bulk crystal, in VASP, 4 runs (1 to 2 atoms): 6 to 12 s each on 16 vCPUs (AMD EPYC).", "RPBE bands of a bulk crystal, in VASP (2 atoms): 134 s on 16 vCPUs (Intel Xeon).", "PBEsol bands with spin–orbit coupling of a bulk crystal, in VASP (2 atoms): 697 s on 16 vCPUs (AMD EPYC).", "PBEsol relaxation of a film, in VASP, 2 runs (3 atoms): 33 to 85 s each on 16 vCPUs (AMD EPYC, Intel Xeon).", "r²SCAN relaxation of a film, in VASP, 2 runs (3 atoms): 57 to 113 s each on 16 vCPUs (AMD EPYC).", "r²SCAN single point of a film, in VASP, 2 runs (3 atoms): 96 to 177 s each on 16 vCPUs (AMD EPYC, Intel Xeon).", "r²SCAN bands of a film, in VASP (3 atoms): 608 s on 16 vCPUs (AMD EPYC).", "r²SCAN single point of a bulk crystal, in VASP, 2 runs (1 to 2 atoms): 20 to 60 s each on 16 vCPUs (AMD EPYC).", "PBEsol bands of a film, in VASP (3 atoms): 189 s on 16 vCPUs (Intel Xeon).", "PBEsol single point of a film, in VASP (3 atoms): 105 s on 16 vCPUs (Intel Xeon).", "PBEsol single point of a bulk crystal, in VASP, 2 runs (1 to 2 atoms): 5 to 34 s each on 16 vCPUs (AMD EPYC, Intel Xeon).", "RPBE bands of a film, in VASP (3 atoms): 255 s on 16 vCPUs (AMD EPYC).", "RPBE single point of a film, in VASP (3 atoms): 150 s on 16 vCPUs (AMD EPYC).", "RPBE single point of a bulk crystal, in VASP, 2 runs (1 to 2 atoms): 24 to 37 s each on 16 vCPUs (AMD EPYC)."]}